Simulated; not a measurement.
{"material": "amorphous Si₇₅B₁₃Al₁₂ oxynitride with 16% N", "family": "silicate glasses and oxynitrides", "design": {"base": "Si", "second": "Al", "second_percent": 12, "third": "B", "third_percent": 13, "fourth": null, "fourth_percent": 0, "nitrogen": 16}, "nominal_atomic_percent": {"Al": 4.39, "B": 4.75, "N": 10.15, "O": 53.3, "Si": 27.41}, "method": "One cell of this glass, which learned potentials quenched from the melt and DFT then relaxed. One cell's values scatter about the glass's. Springs kept the hot anions from pairing. So fast a quench leaves more disorder than a real glass has, and the composition may really crystallise or unmix. VASP then calculated the cells in r²SCAN+rVV10 at one k-point, without spin. A cell counts as relaxed if no force is over 0.15 eV/Å. A learned potential proposes how the ions follow a strain or a field, and directions in which it slides are pinned. That can leave one cell's modulus a fifth too high. The moduli are Voigt's averages, an upper bound. Neighbours are counted within 1.32 times the cation's usual distance to its three nearest anions, and their means are over the cations. The mean bond length averages each kind of bond's median. The formation energy is from the elements' crystals and molecules, whose runs had their own cutoff and k-meshes, with no correction. The electrons' responses are plain r²SCAN's. The spectrum is of independent electrons on a finer mesh, with the empty bands raised by HSE06's shift. Tauc's line is fitted where α is 30,000 to 200,000 per cm, and no gap is given where it ends well below the cells' lowest transitions. The index is at 633 nm, from ε∞ in a finite field, with that spectrum's dispersion.", "check_against_measurements": {"summary": "Against measurements on dense films and bulk glasses of oxides and oxynitrides, this method's mean error, and its root-mean-square error in a change, were: density 1% low and 5% (45 cases); Young's modulus 18% low and 21% (29 cases); index 1% high and 3% (34 cases); dielectric constant κ 3% low and 37% (76 cases); Tauc gap 13% low and 23% (31 cases, and 1 with no value). Over amorphous materials of all sorts, they were 1% high and 2% for 50 bond lengths, and 1% high and 13% for 53 coordination numbers. No formation energy or thermal conductivity was compared.", "properties": {"density": {"bar": "met", "least_change_taken_as_resolved": "12%"}, "Young's modulus": {"bar": "missed, with an error in a change of 21% (23% among films), against a bar of 11% and 64% for predicting no change", "least_change_taken_as_resolved": "26%"}, "refractive index": {"bar": "missed, with an error in a change of 4.1% among films, against a bar of 3.5% and 19% for predicting no change", "least_change_taken_as_resolved": "7%"}, "dielectric constant κ": {"bar": "missed, with an error in a change of 37% (45% among films), against a bar of 15% and 90% for predicting no change", "least_change_taken_as_resolved": "57%"}, "Tauc gap": {"bar": "missed, with an error in a change of 23%, against a bar of 9% and 39% for predicting no change", "least_change_taken_as_resolved": "26%"}, "mean bond length": {"bar": "missed, with an error in a change of 2.7% among films, against a bar of 2% and 22% for predicting no change", "least_change_taken_as_resolved": "4%"}, "mean coordination number": {"bar": "missed, with an error in a change of 13% (15% among films), against a bar of 10% and 69% for predicting no change", "least_change_taken_as_resolved": "17%"}}}, "caution": "Some of these results are doubtful; see the notes after them.", "atoms_in_the_cell": {"Al": 5, "B": 5, "N": 10, "O": 54, "Si": 27}, "density_g_per_cm3": 2.203, "youngs_modulus_gpa": 74.07, "mean_coordination": 3.838, "mean_bond_length_angstrom": 1.634, "formation_energy_ev_per_atom": -2.558, "static_dielectric_constant": 4.264, "refractive_index": 1.526, "tauc_gap_ev": 5.65, "bulk_modulus_gpa": 46.939, "shear_modulus_gpa": 29.94, "electronic_dielectric_constant": 2.295, "hse06_gap_between_levels_at_gamma_ev": 5.623, "failures": [], "structure_from_the_learned_potential": {"cubic_cell_side_angstrom": 11.371, "positions_angstrom": {"Al": [[0.739, 9.494, 3.232], [9.305, 1.25, 11.126], [1.072, 6.45, 0.903], [7.551, 8.488, 5.983], [4.371, 6.161, 0.394]], "B": [[2.315, 7.658, 4.976], [1.698, 5.533, 3.514], [3.282, 3.352, 0.281], [2.404, 5.032, 10.061], [1.212, 1.262, 5.114]], "N": [[6.369, 2.13, 2.907], [4.564, 2.813, 0.692], [3.659, 4.52, 10.743], [8.607, 2.566, 3.806], [7.36, 1.057, 7.688], [0.12, 2.125, 4.778], [9.042, 4.915, 10.343], [1.77, 8.924, 4.704], [10.761, 2.422, 10.938], [5.707, 2.188, 9.568]], "O": [[1.196, 11.331, 5.434], [3.843, 2.86, 3.182], [6.418, 11.253, 10.689], [10.738, 6.551, 0.621], [9.614, 7.5, 9.74], [9.022, 10.971, 10.742], [10.496, 10.015, 3.596], [3.772, 9.222, 2.286], [5.232, 5.905, 6.914], [2.903, 7.14, 0.674], [8.126, 6.846, 0.43], [5.557, 7.368, 0.011], [1.765, 10.827, 2.599], [10.858, 3.978, 8.677], [7.314, 6.538, 8.961], [2.514, 9.678, 0.113], [3.67, 10.903, 4.362], [6.557, 3.875, 5.296], [2.515, 10.132, 9.054], [1.813, 4.199, 4.253], [1.46, 5.395, 2.249], [7.544, 9.148, 9.5], [1.742, 6.546, 4.362], [9.377, 2.28, 6.364], [2.456, 1.904, 5.225], [1.157, 3.817, 6.726], [5.358, 5.993, 4.377], [2.056, 2.788, 0.355], [8.551, 8.152, 7.309], [8.63, 2.343, 9.73], [6.317, 4.643, 10.607], [3.353, 7.389, 5.833], [1.199, 0.437, 10.771], [5.882, 8.312, 6.085], [3.79, 0.499, 10.562], [7.328, 9.305, 0.739], [1.43, 5.526, 10.795], [4.288, 8.248, 8.137], [4.028, 3.984, 5.619], [8.447, 1.597, 1.189], [8.969, 11.13, 5.665], [4.812, 5.459, 1.9], [7.347, 3.947, 8.344], [4.286, 0.494, 2.048], [6.586, 7.371, 2.442], [3.307, 10.158, 6.683], [1.162, 8.269, 1.915], [1.489, 2.444, 9.146], [7.159, 4.81, 2.945], [8.242, 8.961, 4.521], [10.448, 4.301, 5.004], [4.992, 10.864, 8.541], [8.177, 11.269, 3.197], [2.211, 4.86, 8.714]], "Si": [[3.373, 10.752, 2.786], [7.514, 5.06, 9.548], [4.83, 2.013, 2.181], [5.977, 5.944, 2.874], [1.011, 2.044, 10.678], [9.497, 6.47, 11.029], [1.063, 3.786, 8.328], [2.49, 10.894, 10.473], [5.338, 4.945, 5.607], [9.874, 2.728, 4.868], [8.513, 0.958, 6.597], [6.868, 7.755, 0.875], [3.814, 9.817, 8.143], [8.291, 7.862, 8.865], [0.564, 3.713, 5.264], [2.502, 10.31, 5.336], [3.163, 3.173, 4.562], [7.111, 3.443, 3.8], [9.042, 10.294, 4.169], [7.941, 1.4, 2.667], [7.227, 2.351, 8.723], [2.646, 8.625, 1.287], [4.687, 7.471, 6.743], [5.229, 0.498, 9.804], [9.923, 3.525, 9.941], [7.631, 10.167, 10.762], [5.211, 3.465, 10.623]]}}, "structure_relaxed_by_dft": {"cubic_cell_side_angstrom": 11.373, "positions_angstrom": {"Al": [[0.744, 9.488, 3.231], [9.314, 1.252, 11.129], [1.069, 6.44, 0.902], [7.556, 8.475, 5.973], [4.355, 6.165, 0.386]], "B": [[2.326, 7.653, 4.979], [1.704, 5.526, 3.512], [3.288, 3.355, 0.291], [2.397, 5.027, 10.066], [1.201, 1.25, 5.115]], "N": [[6.371, 2.126, 2.908], [4.578, 2.819, 0.695], [3.66, 4.528, 10.746], [8.611, 2.586, 3.789], [7.376, 1.045, 7.715], [0.11, 2.118, 4.776], [9.043, 4.919, 10.351], [1.775, 8.915, 4.7], [10.767, 2.424, 10.942], [5.705, 2.19, 9.567]], "O": [[1.195, 11.323, 5.448], [3.848, 2.86, 3.178], [6.429, 11.267, 10.687], [10.739, 6.561, 0.621], [9.61, 7.502, 9.74], [9.033, 10.968, 10.763], [10.51, 10.02, 3.603], [3.78, 9.212, 2.269], [5.231, 5.897, 6.926], [2.881, 7.138, 0.647], [8.12, 6.855, 0.43], [5.549, 7.364, 0.008], [1.771, 10.819, 2.601], [10.858, 3.974, 8.681], [7.313, 6.542, 8.964], [2.502, 9.683, 0.113], [3.673, 10.896, 4.361], [6.569, 3.883, 5.294], [2.518, 10.138, 9.052], [1.818, 4.184, 4.253], [1.453, 5.387, 2.251], [7.546, 9.154, 9.503], [1.776, 6.525, 4.369], [9.348, 2.316, 6.357], [2.447, 1.897, 5.217], [1.165, 3.794, 6.729], [5.335, 5.985, 4.378], [2.069, 2.78, 0.37], [8.55, 8.155, 7.304], [8.628, 2.347, 9.75], [6.324, 4.64, 10.601], [3.356, 7.395, 5.849], [1.201, 0.444, 10.765], [5.891, 8.297, 6.08], [3.799, 0.493, 10.572], [7.311, 9.309, 0.74], [1.41, 5.473, 10.819], [4.298, 8.253, 8.143], [4.035, 3.968, 5.622], [8.442, 1.619, 1.177], [8.989, 11.173, 5.644], [4.773, 5.471, 1.902], [7.359, 3.948, 8.337], [4.288, 0.489, 2.042], [6.567, 7.372, 2.443], [3.309, 10.161, 6.683], [1.162, 8.261, 1.925], [1.507, 2.467, 9.166], [7.133, 4.813, 2.928], [8.246, 8.98, 4.526], [10.467, 4.315, 5.0], [4.997, 10.87, 8.541], [8.197, 11.282, 3.185], [2.202, 4.889, 8.71]], "Si": [[3.384, 10.741, 2.782], [7.52, 5.06, 9.545], [4.834, 2.007, 2.179], [5.948, 5.945, 2.872], [1.018, 2.053, 10.693], [9.494, 6.476, 11.034], [1.066, 3.796, 8.331], [2.491, 10.898, 10.473], [5.339, 4.941, 5.615], [9.872, 2.744, 4.862], [8.512, 0.973, 6.6], [6.857, 7.757, 0.876], [3.818, 9.822, 8.142], [8.288, 7.867, 8.863], [0.573, 3.703, 5.266], [2.5, 10.304, 5.338], [3.169, 3.159, 4.564], [7.109, 3.448, 3.791], [9.053, 10.31, 4.168], [7.946, 1.411, 2.658], [7.237, 2.354, 8.731], [2.638, 8.622, 1.278], [4.69, 7.468, 6.752], [5.234, 0.504, 9.801], [9.924, 3.529, 9.952], [7.634, 10.172, 10.768], [5.212, 3.469, 10.623]]}}, "notes_on_the_results": {"known_limit": "Over the 6 cells of amorphous Si₇₅B₁₃Al₁₂ oxynitride with 16% N, 2 of the 28 B atoms have only two neighbours. The learned potential's fast quench often leaves such atoms, so boron's coordination here, and the properties that depend on it, needn't be a real glass's."}, "run_times": ["melt and quench on the learned potential PET-MAD-S 1.6 (with VASP's single points, to correct its pressure), 6 runs (99 to 101 atoms): 3,178 to 6,592 s each on 4 vCPUs (AMD EPYC, Intel Xeon).", "r²SCAN+rVV10 relaxation in VASP, 6 runs (99 to 101 atoms): 272 to 423 s each on 16 vCPUs (AMD EPYC, Intel Xeon).", "r²SCAN response to a field in VASP, 4 runs (99 to 101 atoms): 1,083 to 1,813 s each on 16 vCPUs (AMD EPYC).", "r²SCAN response to a field in VASP (again, by damped steps, as the Born charges had missed their sum rule), 3 runs (99 to 101 atoms): 1,063 to 1,658 s each on 16 vCPUs (AMD EPYC, Intel Xeon).", "r²SCAN+rVV10 force constants in VASP, 4 runs (99 to 101 atoms): 522 to 909 s each on 16 vCPUs (AMD EPYC, Intel Xeon).", "r²SCAN+rVV10 elastic constants in VASP, 6 runs (99 to 101 atoms): 687 to 1,171 s each on 16 vCPUs (AMD EPYC, Intel Xeon).", "HSE06 levels in VASP, 4 runs (99 to 101 atoms): 132 to 176 s each on 16 vCPUs (AMD EPYC, Intel Xeon).", "r²SCAN optical spectrum in VASP, 4 runs (99 to 101 atoms): 367 to 577 s each on 16 vCPUs (AMD EPYC, Intel Xeon)."]}